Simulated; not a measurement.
{"formula": "Nb4OTe9I4", "space_group": "C2/c", "property": "relaxed structure and formation energy", "method": {"name": "r²SCAN+rVV10", "program": "dft", "known_error": "On crystals of molecules or chains in our tests, it missed measured formation enthalpies by 0.07 eV per atom and volumes by 3% on average. Its competing phases and elements may have used any of our builds. Put on one zero, their energies agreed within 0.13 meV per atom in nine of ten, but about one magnetic run in fifty ended in another state."}, "notes": ["The values with spin–orbit coupling rest on a further run, with no atom moved. All the others leave it out.", "The hull is built from a list of measured and predicted phases of these elements, in the same method. Most of those were relaxed by a learned potential and then loosely by DFT, which in a few left the potential's cell as it was.", "In our tests the cohesive energies of 22 transition metals missed by 0.4 eV per atom on average, and a compound carries its elements' errors in proportion.", "A label such as Nb1 counts that element's sites, in the structure's order.", "Our list of phases has no other structure of this formula, so none was compared."], "caution": "Some of these results are doubtful; see the notes after them.", "structure": {"cell": {"a": 22.28, "b": 6.233, "c": 20.093, "beta": 122.67}, "sites": [["Nb", "8f", 0.0631, 0.0646, 0.3571], ["Nb", "8f", 0.0797, 0.3052, 0.236], ["O", "4e", 0, 0.2468, 0.25], ["Te", "4e", 0, 0.7034, 0.25], ["Te", "8f", 0.0253, 0.363, 0.4329], ["Te", "8f", 0.0558, -0.0021, 0.6231], ["Te", "8f", 0.1726, 0.3679, 0.4054], ["Te", "8f", 0.181, -0.0042, 0.8365], ["I", "8f", 0.1428, 0.1863, 0.9964], ["I", "8f", 0.1743, 0.4357, 0.7189]], "relaxed_in": "r²SCAN+rVV10", "before_relaxation": {"source": "a calculated one from the Materials Project", "space_group": "C2/c", "cell": {"a": 23.119, "b": 6.308, "c": 20.89, "beta": 122.5}, "sites": [["Nb", "8f", 0.0607, 0.0561, 0.3537], ["Nb", "8f", 0.0778, 0.2974, 0.2362], ["O", "4e", 0, 0.2404, 0.25], ["Te", "4e", 0, 0.6957, 0.25], ["Te", "8f", 0.024, 0.3545, 0.427], ["Te", "8f", 0.0544, 0.0062, 0.627], ["Te", "8f", 0.1676, 0.3557, 0.4012], ["Te", "8f", 0.1747, 0.0056, 0.8327], ["I", "8f", 0.1372, 0.1981, 0.9863], ["I", "8f", 0.1681, 0.4397, 0.7197]]}}, "values": {"formation_energy_eV_per_atom": -0.664, "energy_above_hull_meV_per_atom": 11, "cohesive_energy_eV_per_atom": 3.9, "band_gap_eV": 0.4, "gap_is_direct": false, "least_direct_gap_eV": 0.47, "density_g_per_cm3": 5.78, "volume_Å3_per_atom": 32.62, "magnetic_order": "none", "formation_energy_with_spin_orbit_eV_per_atom": -0.655, "band_gap_with_spin_orbit_eV": 0.4, "least_direct_gap_with_spin_orbit_eV": 0.48, "dimensions_of_bonding": 1, "is_polar": false, "nearest_neighbours_Å": {"Nb–O": 1.98, "Te–Te": 2.72, "Nb–I": 2.82, "O–Te": 2.85}, "neighbours": {"Nb1 and Nb2": "1 O at 1.98 to 2.15 Å, 5 Te at 2.77 to 3.15 Å, 1 I at 2.82 to 2.84 Å and 2 Nb at 3.05 to 3.07 Å", "O": "4 Nb (2 at 1.98 and 2 at 2.15 Å)", "Te1": "1 O at 2.85 Å and 4 Nb (2 at 2.90 and 2 at 3.15 Å)", "Te2, Te3, Te4 and Te5": "1 Te at 2.72 Å and 2 Nb at 2.77 to 2.92 Å", "I1 and I2": "1 Nb at 2.82 to 2.84 Å"}, "lowest_mixture_of_other_formulas": [{"formula": "Nb2Te6I", "space_group": "P2_1/c", "share_of_atoms": 0.605, "formation_energy_eV_per_atom": -0.452, "structure_is_from": "the Materials Project"}, {"formula": "NbOI2", "space_group": "C2", "share_of_atoms": 0.222, "formation_energy_eV_per_atom": -1.466, "structure_is_from": "the Materials Project"}, {"formula": "NbTe4I", "space_group": "P-1", "share_of_atoms": 0.14, "formation_energy_eV_per_atom": -0.383, "structure_is_by_analogy": true}, {"formula": "Nb3TeI7", "space_group": "P6_3mc", "share_of_atoms": 0.032, "formation_energy_eV_per_atom": -0.676, "structure_is_from": "the Materials Project"}], "energy_above_that_mixture_meV_per_atom": 11}, "notes_on_the_results": {"notes": ["DFT reaches this structure both by itself and after a learned potential has taken the relaxation's first steps. No distortion of lower symmetry was looked for, except any that an order of spins or orbitals brings, so the crystal may be unstable against one.", "With a gap as narrow as this crystal's, r²SCAN+rVV10 can put the wrong valley lowest, as it does in Ge.", "Through its 1 O, 5 Te and 1 I, each Nb shares faces with 2 Nb, an edge with 1 Nb, and corners with 2 Nb.", "The strongest bonds, judged by their lengths, form chains, and the shortest contact between those is Te–Te at 3.79 Å.", "The formation energy is relative to bcc Nb, O₂ molecules, trigonal Te and solid I₂.", "The relaxed crystal is itself among the listed phases, one from the Materials Project, and the Materials Project or the COD lists a sample in its space group.", "No moments survive from a start with parallel spins.", "The band gap is indirect, from a point near k = (0, 0.17, 0) to the zone-boundary point k = (1, 0, 0). The least direct gap lies at a point near k = (0.11, 0, 0.17). Here k is in the reciprocal axes of the conventional cell.", "Spin–orbit coupling changes the gap by at most a third, and on average narrows the direct gaps by under a third of the least one, so the bands are taken not to be inverted by it. Its band edges weren't searched for again with spin–orbit coupling, so its gap with that may be too wide.", "In r²SCAN+rVV10, a gap as narrow as this crystal's is often half the real one, or less."]}, "run_times": {"relaxation_and_ground_state": ["The learned potential PET-MAD, first guess at the structure, which DFT may not use (36 atoms): 20 s on 4 vCPUs (AMD EPYC).", "r²SCAN+rVV10 single point, 5 runs (36 atoms): from 17 s (24 k-points) to 29 s (40 k-points) on 16 vCPUs (AMD EPYC), summing to 2.0 min.", "r²SCAN+rVV10 relaxation, 3 runs (36 atoms): from 24 s (36 k-points, 2 steps) to 71 s (24 k-points, 12 steps) on 16 vCPUs (AMD EPYC), summing to 2.2 min.", "r²SCAN+rVV10 single point with band energies, 2 runs (36 atoms, 20 k-points): 50 s (bands at 41 k-points) and 57 s (bands at 61 k-points) on 16 vCPUs (AMD EPYC).", "r²SCAN+rVV10+SOC single point with band energies (36 atoms, 24 k-points, bands at 13 k-points): 99 s on 16 vCPUs (AMD EPYC).", "Together these used 2.1 vCPU-hours."]}}